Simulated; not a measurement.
{"formula": "Dy2OS2", "space_group": "P2_1/c", "property": "point defect", "of": {"defect": "Cl on S's site", "site": ["S", "4e", 0.1801, 0.6344, 0.5754]}, "method": {"name": "r²SCAN supercell at one k-point, searched from several starting structures in PBEsol, corrected for its size, and set against HSE06's band edges", "program": "VASP 6.6.1, with our DFT code for the band edges and the permittivity, and pydefect 0.10.1 for the correction"}, "notes": ["Charges from +1 to −1 were calculated, in a supercell of 60 atoms whose images lie 9.7 Å apart. There, at one mean-value k-point, away from Γ, VASP relaxed eleven defect structures with PBEsol, and then, with r²SCAN, the best at each charge that the defect held. A relaxation stops, often at its first step in the second functional, once it is predicted to gain under 4 meV more in the first or 8 meV in the second, and that gain is counted. One that runs out of steps may have up to 50 meV left. The size correction (after Kumagai and Oba) uses a static permittivity of 15.8 to 16.8 by axis. Of two sites it is on the one that is lowest at a charge of +1, by 0.09 eV in PBEsol. Its other charges were started only there, and on another site its levels may differ.", "Aligned by the mean electrostatic potential, HSE06's valence-band top lies 0.41 eV below r²SCAN's, and its conduction-band bottom 0.18 eV above r²SCAN's, whose gap is 2.96 eV with the supercell's settings. The 4f electrons of Dy are held in the core, so any band edge, level or trapping that they would bring is left out. Unless it is said below, a deep level stays put while those edges move, so its depth changes by that edge's shift.", "The remaining notes are on the crystal's structure and ground state.", "Dy is calculated as trivalent, with its 4f electrons held in the core, so their moment and levels are left out. Its PAW file is pslibrary's, regenerated with an added f projector that was set by agreement with VASP.", "The gap in r²SCAN is usually too narrow, but the 4f levels that are left out, above all Pr's and Tb's, can really lie inside a wide gap, and make the real one narrower still."], "caution": "Some of these results are doubtful; see the notes after them.", "values": {"host_band_gap_eV": 3.54, "stable_charges": [1, 0], "transition_levels": [{"charges": "+1/0", "above_valence_band_eV": 3.45, "below_conduction_band_eV": 0.09, "kind": "shallow donor"}], "formation_energy_with_fermi_level_at_valence_band_top_eV": {"+1": -2.14, "0": 1.31}, "formation_energy_with_fermi_level_in_mid_gap_eV": -0.37, "growth_for_these_energies": {"favours_the_defect": "most", "chemical_potentials_from_elements_at_0_K_eV": {"Cl": -2.86, "S": -2.63}, "in_equilibrium_with": ["the phases into which the crystal would decompose, in its place", "solid Dy₂S₃ (structure by analogy)", "solid Dy₅S₇ from the Materials Project", "solid DySCl from the Materials Project"]}}, "structure": {"cell": {"a": 8.256, "b": 6.879, "c": 6.849, "beta": 99.44}, "sites": [["Dy", "4e", 0.0763, 0.1434, 0.3218], ["Dy", "4e", 0.3613, 0.5539, 0.2497], ["O", "4e", 0.1166, 0.0871, 0.6498], ["S", "4e", 0.1801, 0.6344, 0.5754], ["S", "4e", 0.4236, 0.2229, 0.4697]], "relaxed_in": "r²SCAN", "starting_structure": "a measured one from the Crystallography Open Database"}, "ground_state": {"method": "r²SCAN", "program": "our DFT code", "energy_above_hull_meV_per_atom": 9, "magnetic_order_without_4f_moments": "none"}, "notes_on_the_results": {"notes": ["The level (+1/0) is shallow: no deeper state of its electron was found by a search that began in PBEsol, and a hydrogen-like model with a calculated band mass of 1.8 free-electron masses binds it by roughly 0.091 eV.", "At a charge of +1, it has 5 Dy at 2.82 to 3.33 Å, 4 O at 3.17 to 3.32 Å and 1 S at 3.42 Å, where S had 5 Dy at 2.77 to 3.16 Å, 4 O at 3.21 to 3.34 Å and 1 S at 3.48 Å.", "The competing phases have Dy only as trivalent, so a real phase with another valence could raise the defect's least cost. These energies put the crystal 9 meV per atom above its competing phases of other formulas, which is within the functional's error, so it is taken as level with them, which narrows the chemical potentials' range or fixes them.", "At a charge of −1 the extra electrons spread widely from each of the search's usual starting structures that settled in PBEsol, whose conduction band lies too low. So four distorted starting structures were relaxed again at a k-point where that band lies 0.07 eV higher. None gave a settled structure with those electrons localised in the gap. A DX centre isn't ruled out.", "Cl₂ and O₂ are taken as no richer than at 1000 K and 1 bar, and all else is at 0 K. With the Fermi level less than 2.14 eV above the valence-band top its energy is below zero, so it would form until it had pushed the Fermi level back.", "Only the nearest neighbours are listed, so longer bonds may be left out. HSE06 often makes so wide a gap too narrow, by a few tenths of an eV or, in the widest, by over 2 eV, so levels may lie further from one edge or both than is given, and one just inside the true gap may be missed. The edges' error also passes into the formation energies of charged states, and of those with a shallow or localised carrier."], "on_the_method": {"known_error": "Twenty donors' levels were 0.15 eV from measured ones on average, but the seven deeper than 0.1 eV were 0.4 off and the worst 1.4; formation energies were 0.5 eV off for Schottky and Frenkel pairs, nearly all in halides, and a like calculation of neutral oxygen vacancies was 0.8 eV off."}}, "run_times": {"this_property": ["Our DFT code, r²SCAN single point (20 atoms, 30 k-points): 12 s on 4 vCPUs (AMD EPYC).", "Our DFT code, HSE06 single point with band energies (20 atoms, 30 k-points, bands at 1 k-point): 2.5 min on 16 vCPUs (AMD EPYC).", "Our DFT code, r²SCAN single point with band energies (20 atoms, 54 k-points, bands at 4 k-points): 19 s on 4 vCPUs (AMD EPYC).", "Our DFT code, r²SCAN DFPT Γ-point phonons, permittivity and Born charges with their ground state (20 atoms, 30 k-points, 288-point k-mesh for the field's response in a reduced basis): 11 min on 16 vCPUs (AMD EPYC).", "pydefect, finite-size charge corrections, 12 runs: 2 to 3 s each on 4 vCPUs, summing to 26 s.", "Its runs, timed or not, include those on the perfect crystal, and any on an element, but not those behind its hull of competing phases."]}}